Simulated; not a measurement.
{"formula": "Hg3RuF6", "space_group": "P-31m", "property": "Mössbauer parameters", "of": {"nucleus": "99Ru"}, "method": {"name": "r²SCAN", "program": "dft", "known_error": "In our tests its isomer shifts missed 11 measured ones by 0.06 mm/s on average, of a range of 1.9."}, "notes": ["The parameters are for atoms at rest. Velocities are for the γ ray of 89.4 keV.", "The hyperfine field rests on the calculated magnetic order, leaves out its orbital and dipolar parts, which can be as large, and isn't given as a value. In our tests on two oxides, with parallel spins, it was 0.9 and 2.9 times the measured one.", "The isomer shift is against Ru metal, from the density at the nucleus by a straight line that is fitted to the measured shifts of 11 sites. Four of those are complex ions, which we calculated in salts of our own choice. We haven't compared this nucleus's calculated couplings with measured ones.", "Spin–orbit coupling is left out, which can move the gradients at and beside Hg. In our tests it moved some heavy elements' by next to nothing, and Bi's in Bi₂Se₃ by over half.", "The remaining notes are on the crystal's structure and ground state.", "Without a U, r²SCAN can turn an insulating oxide or halide with moments into a metal.", "The magnetic orders were compared without spin–orbit coupling, which is strong on Ru, and can change which is lowest.", "r²SCAN can give a metal moments that are too large, or that the real one lacks, and can choose the wrong order."], "caution": "Some of these results are doubtful; see the notes after them.", "values": {"sites": {"Ru": {"isomer_shift_mm_per_s": 0.0, "quadrupole_coupling_mm_per_s": null, "contact_hyperfine_field_T": null}}}, "structure": {"cell": {"a": 5.101, "c": 7.287}, "sites": [["Hg", "1a", 0, 0, 0], ["Hg", "2c", "1/3", "2/3", 0], ["Ru", "1b", 0, 0, 0.5], ["F", "6k", 0.2954, 0, 0.3463]], "relaxed_in": "r²SCAN", "starting_structure": "a calculated one from the Alexandria database"}, "ground_state": {"method": "r²SCAN", "program": "dft", "energy_above_hull_meV_per_atom": 39, "magnetic_order": "antiferromagnetic", "kind_of_order_is_decided_in_this_method": false}, "notes_on_the_results": {"notes": ["At Ru the quadrupole coupling comes out as 0.07 mm/s in size. That isn't given as a value, since a coarser mesh of k-points changes it by 0.03 mm/s.", "At Ru the calculation gives a contact hyperfine field of size 53.2 T.", "The remaining notes are on the crystal's structure and ground state.", "The magnetic order is undecided, since the lowest states are too close to rank with confidence."]}, "run_times": {"this_property": ["r²SCAN single point with electric field gradients, 2 runs (20 atoms, spin-polarised): 38 s (300 k-points) and 88 s (648 k-points) on 16 vCPUs (Intel Xeon)."]}}